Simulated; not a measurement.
{"formula": "GeSe2", "space_group": "P2_1/c", "property": "dielectric response", "method": {"name": "r²SCAN perturbation theory for the field, and r²SCAN+rVV10 finite displacements for the vibrations, at 0 K", "program": "dft", "known_error": "In our tests against measurements, in r²SCAN, electronic permittivities of main-group and closed-shell compounds were typically 4% too high (65 crystals), and static ones under 20 were 4% off (85, mostly measured at room temperature)."}, "notes": ["The indices and the reflectance, at normal incidence, hold well below the gap and above the vibrations, and the polarisability is by Clausius and Mossotti's relation. A single permittivity is a mean over directions, and the single index and the reflectance follow from the mean electronic permittivity. The principal indices are listed lowest first, and the birefringence is their spread.", "Tensors have x along a and y in the plane of a and b, and a Born tensor is that of the atom at its site's listed position, with a row for each direction of the field. An element's sites are numbered in the structure's order.", "The listed frequencies are harmonic, at Γ and transverse, with each degenerate set given once. Stability away from Γ wasn't calculated.", "The remaining notes are on the crystal's structure and ground state.", "A real form can lie above another if it is made at high pressure or temperature. DFT can also misrank two forms, as r²SCAN puts rutile above anatase, and hcp Co above bcc.", "The gap in r²SCAN+rVV10 is typically 20 to 30% too narrow, by our tests."], "caution": "Some of these results are doubtful; see the notes after them.", "structure": {"cell": {"a": 7.035, "b": 16.937, "c": 11.844, "beta": 90.84}, "sites": [["Ge", "4e", 0.1708, 0.1492, 0.2772], ["Ge", "4e", 0.1592, 0.5005, 0.2994], ["Ge", "4e", 0.342, 0.1537, 0.7216], ["Ge", "4e", 0.326, 0.6903, 0.2269], ["Se", "4e", 0.0824, 0.6605, 0.0948], ["Se", "4e", 0.1585, 0.2449, 0.1334], ["Se", "4e", 0.174, 0.0223, 0.1927], ["Se", "4e", 0.2296, 0.116, 0.9019], ["Se", "4e", 0.2774, 0.0358, 0.6195], ["Se", "4e", 0.326, 0.6775, 0.791], ["Se", "4e", 0.3278, 0.6071, 0.3863], ["Se", "4e", 0.4259, 0.1705, 0.4034]], "relaxed_in": "r²SCAN+rVV10", "starting_structure": "a calculated one from the Materials Project"}, "values": {"static_permittivity": 7.71, "electronic_permittivity": 5.88, "ionic_permittivity": 1.84, "refractive_index": 2.42, "principal_refractive_indices": [2.224, 2.46, 2.576], "birefringence": 0.352, "reflectance_below_the_gap": 0.173, "electronic_polarisability_Å3_per_formula_unit": 13.0, "static_permittivity_tensor": [[8.23, 0, -0.11], [0, 9.5, 0], [-0.11, 0, 5.41]], "electronic_permittivity_tensor": [[6.04, 0, -0.12], [0, 6.63, 0], [-0.12, 0, 4.96]], "born_charges_e": [{"site": "Ge1", "mean": 2.46, "tensor": [[2.86, 0.95, -0.17], [0.21, 3.01, -0.17], [0.1, 0.02, 1.51]]}, {"site": "Ge2", "mean": 2.37, "tensor": [[2.58, 0.15, 0.06], [-1.02, 3.37, 0.93], [-0.35, -0.04, 1.15]]}, {"site": "Ge3", "mean": 2.37, "tensor": [[2.56, -0.13, 0.09], [0.77, 3.19, -0.95], [-0.07, -0.29, 1.38]]}, {"site": "Ge4", "mean": 2.45, "tensor": [[3.07, 1.17, -0.39], [0.21, 2.93, -0.29], [-0.24, 0.25, 1.36]]}, {"site": "Se1", "mean": -1.32, "tensor": [[-2.19, -0.27, 0.04], [0.02, -1.12, -0.08], [0.02, -0.06, -0.64]]}, {"site": "Se2", "mean": -1.25, "tensor": [[-1.21, -0.59, 0.03], [-0.42, -2.02, 0.13], [-0.12, 0.22, -0.53]]}, {"site": "Se3", "mean": -1.29, "tensor": [[-1.37, -0.39, 0], [-0.61, -1.76, -0.29], [0.17, -0.22, -0.73]]}, {"site": "Se4", "mean": -0.94, "tensor": [[-0.81, -0.21, 0.04], [-0.62, -1.55, 0.42], [0.09, 0.08, -0.46]]}, {"site": "Se5", "mean": -0.96, "tensor": [[-0.73, -0.07, 0.1], [-0.42, -1.32, 0.37], [0.12, -0.01, -0.82]]}, {"site": "Se6", "mean": -1.21, "tensor": [[-1.3, 0.52, -0.05], [0.58, -1.71, 0.25], [0.09, 0.28, -0.63]]}, {"site": "Se7", "mean": -1.34, "tensor": [[-1.24, -0.63, 0.09], [-0.36, -2.02, 0.19], [0.09, 0.19, -0.75]]}, {"site": "Se8", "mean": -1.35, "tensor": [[-2.22, -0.36, 0.17], [-0.17, -1.0, 0.15], [0.11, 0.17, -0.84]]}], "infrared_active_frequencies_cm-1": [28, 34, 34, 37, 38, 41, 46, 51, 55, 59, 61, 62, 66, 66, 70, 71, 73, 77, 80, 81, 86, 87, 88, 92, 94, 95, 96, 102, 105, 116, 118, 118, 121, 124, 141, 151, 164, 192, 194, 209, 209, 211, 212, 213, 214, 244, 244, 249, 250, 251, 254, 255, 264, 264, 274, 281, 282, 285, 290, 293, 294, 300, 301, 303, 304, 311, 312, 329, 330], "permittivity_that_each_adds": [0.0, 0.04, 0.0, 0.02, 0.01, 0.0, 0.0, 0.03, 0.0, 0.01, 0.0, 0.03, 0.04, 0.01, 0.01, 0.01, 0.0, 0.02, 0.08, 0.01, 0.0, 0.02, 0.04, 0.0, 0.06, 0.05, 0.03, 0.06, 0.02, 0.01, 0.0, 0.0, 0.06, 0.0, 0.0, 0.0, 0.0, 0.0, 0.0, 0.0, 0.0, 0.0, 0.0, 0.0, 0.0, 0.05, 0.0, 0.41, 0.12, 0.09, 0.0, 0.33, 0.01, 0.0, 0.02, 0.0, 0.0, 0.0, 0.01, 0.01, 0.0, 0.01, 0.0, 0.0, 0.0, 0.0, 0.0, 0.0, 0.05], "other_optical_frequencies_cm-1": [17, 22, 22, 29, 29, 30, 33, 38, 41, 43, 52, 56, 59, 62, 62, 64, 67, 70, 72, 72, 80, 82, 84, 85, 85, 87, 92, 93, 93, 97, 103, 105, 116, 116, 117, 119, 126, 141, 150, 165, 192, 192, 207, 209, 211, 211, 213, 214, 244, 245, 248, 250, 251, 254, 255, 263, 265, 268, 281, 283, 289, 290, 293, 293, 300, 301, 302, 304, 308, 313, 327, 334], "highest_polar_longitudinal_frequency_cm-1": 335}, "measured": ["Measured on GeSe2 (phase not stated): refractive index 2.83 (at 589 nm, middle principal value).", "Measured on GeSe2 (phase not stated): refractive index 3.32 (at 589 nm, greatest principal value).", "Measured on GeSe2 (phase not stated): refractive index 2.65 (at 589 nm, least principal value)."], "ground_state": {"method": "r²SCAN+rVV10", "program": "dft", "energy_above_hull_meV_per_atom": 9, "magnetic_order": "none"}, "notes_on_the_results": {"notes": ["Light that passes straight through the layers has indices of 2.457 and 2.576, which differ by 0.119.", "For a field straight across the layers the static permittivity is 5.41. Of the 1.84 that the ions add to the mean permittivity, 0.41 comes from the vibration at 249 cm⁻¹ (kinetic energy 57% Ge and 43% Se) and 0.33 from that at 255 cm⁻¹ (53% Ge and 47% Se). The polar vibrations' mean frequency, weighted by what each adds and taken over inverse squares, is 125 cm⁻¹. That leaves out those under 51 cm⁻¹, which together add only 0.07.", "The lowest optical vibration's kinetic energy is 74% Se and 26% Ge, and the highest one's 65% Ge and 35% Se.", "The lowest frequency is too near zero to tell whether the crystal would distort, since for such a vibration a real one under 20 cm⁻¹ can't be told from an imaginary one.", "The structure's symmetry forbids piezoelectricity.", "The remaining notes are on the crystal's structure and ground state.", "The crystal lies 9 meV per atom above another structure of this formula, one from the Materials Project in space group I-42d, whose strongest bonds, judged by their lengths, form a three-dimensional network."]}, "run_times": {"this_property": ["r²SCAN+rVV10 finite-difference Γ-point phonons with their ground state (48 atoms, 12 k-points): 30 min on 16 vCPUs (AMD EPYC).", "r²SCAN DFPT permittivity and Born charges with their ground state (48 atoms, 12 k-points, 30-point k-mesh for the density and further k-points of its own for the field's response): 14 min on 16 vCPUs (Intel Xeon).", "Together these used 12 vCPU-hours."]}}